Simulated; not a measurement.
{"subject": "A step of wet etching: the Si–C bond of Si(OH)₃–CH₃, attacked in water by OH⁻, with 4 further water molecules", "context": "The cluster is a free molecule that stands for one site of a low-k organosilicate, with no lattice to hold it. The etchant is met in TMAH, KOH and ammonia baths. Clusters and etchants are crossed systematically, so this needn't be a workable etch, and one step's rate isn't a film's etch rate.", "cluster_smiles": "O[Si:1](O)(O)[CH3:2]", "etchant_smiles": "[OH-:3]", "numbered_atoms": "1 is the centre, 2 leaves it, and 3 or an atom like it attacks. Protons on N, O, S and halogens are free to move, so the names are of the starting forms.", "total_charge": -1, "method": {"search": "A learned potential (OrbMol-v2), with a correction for the solvent that we fitted to DFT, searched at random for the complexes, intermediates and saddles, with protons passing directly or by way of the other molecules. It kept only paths on which the named etchant breaks the named bond, though a water may bind the centre too, and which leave the cluster's other bonds whole. So an attack by another of the molecules, on another bond or on a capping group may be faster. Most of that search ran on a quicker network that we taught to copy the potential, which then refined the lowest. All structures are closed shells, so no path by way of radicals, or of the solid's own electrons and holes, was searched.", "structures_and_vibrations": "B3LYP-D4 in PySCF, in a C-PCM continuum of water with SMD's radii (but at least 2 Å for metals), then converged the lowest candidates, followed each saddle downhill to both its ends by relaxations in short steps, and gave the vibrations, by differences of its forces. Its basis is def2-SVP on H to F, and def2-TZVP on heavier atoms without the main groups' f functions, with diffuse functions on N, chalcogens and halogens. Every structure, vibration and energy here is from DFT or beyond. ", "energies": "Final energies are single points by PySCF, in the def2-TZVPD basis with density fitting, in SMD's continuum of water at 25 °C, with SMD18's radii for Br and I and at least 2 Å for each metal. Elements past Kr have def2's scalar-relativistic core potentials, and there is no other relativity, no spin–orbit coupling and no counterpoise correction. The second continuum is C-PCM, with 1.2 times the van der Waals radii (1.32 Å for H, and at least 2.4 Å for metals) and no surface tensions. The values in a vacuum are on the same structures. There most ions with two or more negative charges don't bind their last electrons, which only the basis holds in. CCSD(T) is a composite estimate of its basis limit in a vacuum, with ωB97M-V's solvation energy added: Hartree–Fock in quadruple zeta, MP2's correlation extrapolated from triple and quadruple zeta (both by PySCF), and Psi4's DLPNO-CCSD(T) less its local MP2 in triple zeta, with its normal cut-offs, but for a tight one on pairs and looser ones on triples. The bases are jun-cc-pV(n+d)Z for H, B to F and Al to Cl, cc-pwCVnZ for the d block, and aug-cc-pwCVnZ less its highest diffuse shell for the heavier p block, with core potentials from Cu on. The d block's outer cores and the heavier p block's d shells are correlated, and other cores are frozen. On 14 small reactions of ours, the local approximation was 0.014 eV (0.6% of their mean size) from canonical CCSD(T) on average, and at most 0.04 eV (3%), and bound every complex a little too weakly.", "charges_and_bond_orders": "Charges, Wiberg's bond orders (both in intrinsic atomic orbitals) and frontier levels are ωB97M-V's in SMD. Atoms are numbered by their lines in that point's own structure, and angles are in degrees.", "free_energies": "A free energy adds to each method's energy the zero-point and thermal terms of a rigid rotor and harmonic oscillator, with Grimme's free-rotor entropy for soft modes, at 1 mol/L. Each state is the lowest arrangement that was found for it, with no symmetry number or entropy of conformers, so values are for one bond. Changes of conformer and of hydrogen bonds, the moves of protons away from an intermediate's centre or within the reactants' and products' complexes, and a metal's uptake of water are all taken to be fast.", "barriers_and_rates": "The barrier is the largest rise in free energy along the path, from the separate reactants, their complex, or any intermediate that is reached before that rise's top. B3LYP-D4, with estimated thermal terms, judges which minima off the path are so reached. But where such a minimum seemed deep enough to raise the barrier, and its way in lay within about 30 kJ/mol of that top, ωB97M-V at 25 °C settles it for all methods. Every method's barrier is along the path that is lowest by ωB97M-V, which needn't be its own lowest. Rates are Eyring's, with no tunnelling or recrossing. The continuum is that of pure water at 25 °C at every temperature, which is a rough stand-in for a hot or concentrated bath, and its own entropy is counted in the energy. Bringing molecules together costs a gas's entropy here, so a barrier from the separate reactants probably grows too fast with temperature, by roughly 15 kJ/mol in 100 K, and these rates give no reliable activation energy."}, "known_errors": "These calculations missed their check against measurements, in every method. On 31 measured rates of molecules in water, ωB97M-V's barriers are 13 kJ/mol (17%) off on average, which is over a hundredfold in rate. It orders 49 of 53 clearly different pairs of molecules' rates rightly, but its differences are about as far off as the measured ones are large. Against 19 etch rates of Si, Ge and their compounds, each taken as one site's barrier, it's 27 kJ/mol (30%) off, and orders only 16 of 21 clear pairs rightly, so it doesn't predict selectivities. Its 22 activation energies are 30 kJ/mol (51%) too low on average. No molecule tested an oxidation, fluoride's attack on Si, or any bond of Si or Ge but Si–O, and nothing tested HfO₂, ZrO₂, a low-k film or any III–V compound but AlN. Water's own path also runs in such a bath, so a barrier above water's doesn't mean that this etchant slows the step. In our own tests, three new searches in place of the one, with an earlier and less thorough way of following them up, moved 102 barriers by 4 kJ/mol (6%) on average, 13 of them by over 10, and by at most 26. Converging and vibrating the structures again in a triple-zeta basis on every atom moved 21 smaller cases' barriers by 1.2 kJ/mol (1.4%) on average, and by at most 4. The forces leave out the grid's response. Adding it, on a finer grid, moved 34 structures' free energies by 0.3 kJ/mol on average (0.4% of a typical barrier), and by at most 3.", "separate_reactants": {"about": "The zero of every level is the cluster alone at 1 mol/L, and the etchant together with its waters at 1 mol/L, each in the continuum. The etchant's waters are arranged as in a further search, for forms with fewer hydrogen bonds, whose softer vibrations lower the free energy. ", "cluster": {"centre": "Si2", "centre's_charge": 1.86, "centre's_neighbours": [{"atoms": "Si2–C1", "group": "CH₃, which leaves", "length_ang": 1.842, "bond_order": 0.79, "charge": -0.95}, {"atoms": "Si2–O3", "group": "OH", "length_ang": 1.65, "bond_order": 0.74, "charge": -0.92, "hydrogen_bonds_accepted": 0, "angle_from_the_leaving_atom": 114}, {"atoms": "Si2–O4", "group": "OH", "length_ang": 1.65, "bond_order": 0.74, "charge": -0.92, "hydrogen_bonds_accepted": 0, "angle_from_the_leaving_atom": 114}, {"atoms": "Si2–O5", "group": "OH", "length_ang": 1.651, "bond_order": 0.75, "charge": -0.92, "hydrogen_bonds_accepted": 0, "angle_from_the_leaving_atom": 106}], "highest_filled_eV": -11.13, "lowest_empty_eV": 0.699}, "etchant_with_its_waters": {"molecules": "OH⁻ + 4 H₂O", "highest_filled_eV": -9.997}}, "mechanism": "associative: the centre takes a new group, and the bond breaks afterwards", "lowest_path_found": [{"point": "the reactants' complex", "molecules": "SiCH₅O₃⁻ + 5 H₂O", "free_energy_at_25_C_kJ_per_mol": {"ωB97M-V": -3.5, "PBE0-D3(BJ)": -6.6, "r²SCAN-D4": -8.8, "LC-ωPBE-D3(BJ)": 1.3, "CCSD(T)": -1.8, "ωB97M-V in C-PCM": -10.5}, "energy_without_thermal_terms_by_ωB97M-V_kJ_per_mol": -78.4, "centre": "Si2", "centre's_charge": 1.78, "centre's_neighbours": [{"atoms": "Si2–C5", "group": "CH₃, which leaves", "length_ang": 1.857, "bond_order": 0.78, "charge": -0.94}, {"atoms": "Si2–O1", "group": "OH", "length_ang": 1.69, "bond_order": 0.66, "charge": -0.9, "hydrogen_bonds_accepted": 1, "angle_from_the_leaving_atom": 109}, {"atoms": "Si2–O3", "group": "O", "length_ang": 1.6, "bond_order": 0.92, "charge": -1.04, "hydrogen_bonds_accepted": 3, "angle_from_the_leaving_atom": 115}, {"atoms": "Si2–O4", "group": "OH", "length_ang": 1.666, "bond_order": 0.73, "charge": -0.95, "hydrogen_bonds_accepted": 0, "angle_from_the_leaving_atom": 106}], "imaginary_modes_counted_as_real_per_cm": ["46i"]}, {"point": "saddle 1", "what": "Between the two ends of its descents, Si2–O8 forms.", "unstable_mode_per_cm": "189i", "that_mode_mostly_changes": ["Si2–O8"], "free_energy_at_25_C_kJ_per_mol": {"ωB97M-V": 55.5, "PBE0-D3(BJ)": 58.9, "r²SCAN-D4": 53.3, "LC-ωPBE-D3(BJ)": 64.0, "CCSD(T)": 61.3, "ωB97M-V in C-PCM": 49.2}, "energy_without_thermal_terms_by_ωB97M-V_kJ_per_mol": -22.1, "centre": "Si2", "centre's_charge": 1.79, "centre's_neighbours": [{"atoms": "Si2–C5", "group": "CH₃, which leaves", "length_ang": 1.862, "bond_order": 0.79, "charge": -0.92}, {"atoms": "Si2–O1", "group": "OH", "length_ang": 1.673, "bond_order": 0.72, "charge": -0.92, "hydrogen_bonds_accepted": 0, "angle_from_the_leaving_atom": 121}, {"atoms": "Si2–O3", "group": "OH", "length_ang": 1.703, "bond_order": 0.66, "charge": -0.95, "hydrogen_bonds_accepted": 0, "angle_from_the_leaving_atom": 99}, {"atoms": "Si2–O4", "group": "OH", "length_ang": 1.676, "bond_order": 0.7, "charge": -0.9, "hydrogen_bonds_accepted": 1, "angle_from_the_leaving_atom": 118}, {"atoms": "Si2–O8", "group": "OH", "length_ang": 2.314, "bond_order": 0.23, "charge": -0.9, "hydrogen_bonds_accepted": 2, "angle_from_the_leaving_atom": 84}]}, {"point": "intermediate 1", "what": "an adduct", "molecules": "SiCH₇O₄⁻ + 4 H₂O", "free_energy_at_25_C_kJ_per_mol": {"ωB97M-V": 39.4, "PBE0-D3(BJ)": 43.0, "r²SCAN-D4": 39.2, "LC-ωPBE-D3(BJ)": 47.1, "CCSD(T)": 40.9, "ωB97M-V in C-PCM": 33.8}, "energy_without_thermal_terms_by_ωB97M-V_kJ_per_mol": -48.5, "centre": "Si2", "centre's_charge": 1.76, "centre's_neighbours": [{"atoms": "Si2–C5", "group": "CH₃, which leaves", "length_ang": 1.889, "bond_order": 0.76, "charge": -0.92}, {"atoms": "Si2–O1", "group": "OH", "length_ang": 1.71, "bond_order": 0.66, "charge": -0.89, "hydrogen_bonds_accepted": 1, "angle_from_the_leaving_atom": 123}, {"atoms": "Si2–O3", "group": "OH", "length_ang": 1.814, "bond_order": 0.52, "charge": -0.9, "hydrogen_bonds_accepted": 1, "angle_from_the_leaving_atom": 94}, {"atoms": "Si2–O4", "group": "OH", "length_ang": 1.715, "bond_order": 0.65, "charge": -0.89, "hydrogen_bonds_accepted": 1, "angle_from_the_leaving_atom": 118}, {"atoms": "Si2–O6", "group": "OH", "length_ang": 1.802, "bond_order": 0.53, "charge": -0.92, "hydrogen_bonds_accepted": 1, "angle_from_the_leaving_atom": 93}]}, {"point": "saddle 2", "what": "Between the two ends of its descents, Si2–C5 breaks and H12 moves from O3 to C5.", "unstable_mode_per_cm": "327i", "that_mode_mostly_changes": ["C5–H12", "Si2–C5"], "free_energy_at_25_C_kJ_per_mol": {"ωB97M-V": 130.0, "PBE0-D3(BJ)": 131.3, "r²SCAN-D4": 129.0, "LC-ωPBE-D3(BJ)": 148.5, "CCSD(T)": 134.1, "ωB97M-V in C-PCM": 117.5}, "energy_without_thermal_terms_by_ωB97M-V_kJ_per_mol": 57.0, "centre": "Si2", "centre's_charge": 1.88, "centre's_neighbours": [{"atoms": "Si2–C5", "group": "CH₃, which leaves", "length_ang": 2.761, "bond_order": 0.19, "charge": -1.07}, {"atoms": "Si2–O1", "group": "OH", "length_ang": 1.654, "bond_order": 0.73, "charge": -0.95, "hydrogen_bonds_accepted": 0, "angle_from_the_leaving_atom": 177}, {"atoms": "Si2–O3", "group": "OH", "length_ang": 1.667, "bond_order": 0.69, "charge": -0.92, "hydrogen_bonds_accepted": 1, "angle_from_the_leaving_atom": 73}, {"atoms": "Si2–O4", "group": "OH", "length_ang": 1.654, "bond_order": 0.73, "charge": -0.92, "hydrogen_bonds_accepted": 0, "angle_from_the_leaving_atom": 82}, {"atoms": "Si2–O6", "group": "OH", "length_ang": 1.67, "bond_order": 0.69, "charge": -0.89, "hydrogen_bonds_accepted": 1, "angle_from_the_leaving_atom": 79}], "other_changing_bonds": [{"atoms": "C5–H12", "length_ang": 1.907, "bond_order": 0.12}]}, {"point": "the products' complex", "molecules": "SiH₃O₄⁻ + CH₄ + 4 H₂O", "free_energy_at_25_C_kJ_per_mol": {"ωB97M-V": -95.2, "PBE0-D3(BJ)": -92.2, "r²SCAN-D4": -101.9, "LC-ωPBE-D3(BJ)": -87.6, "CCSD(T)": -94.7, "ωB97M-V in C-PCM": -98.4}, "energy_without_thermal_terms_by_ωB97M-V_kJ_per_mol": -162.6, "centre": "Si2", "centre's_charge": 1.88, "centre's_neighbours": [{"atoms": "Si2–C5", "group": "CH₄, which leaves", "length_ang": 4.353, "bond_order": 0, "charge": -0.67}, {"atoms": "Si2–O1", "group": "OH", "length_ang": 1.668, "bond_order": 0.69, "charge": -0.94, "hydrogen_bonds_accepted": 0}, {"atoms": "Si2–O3", "group": "OH", "length_ang": 1.653, "bond_order": 0.71, "charge": -0.96, "hydrogen_bonds_accepted": 0}, {"atoms": "Si2–O4", "group": "OH", "length_ang": 1.656, "bond_order": 0.71, "charge": -0.96, "hydrogen_bonds_accepted": 0}, {"atoms": "Si2–O6", "group": "O", "length_ang": 1.591, "bond_order": 0.95, "charge": -1.09, "hydrogen_bonds_accepted": 2}]}], "barrier": {"at_25_C_kJ_per_mol": {"ωB97M-V": 133.6, "PBE0-D3(BJ)": 137.9, "r²SCAN-D4": 137.8, "LC-ωPBE-D3(BJ)": 148.5, "CCSD(T)": 135.9, "ωB97M-V in C-PCM": 128.0}, "range_over_the_methods_kJ_per_mol": 20.5, "that_range_as_percent_of_ωB97M-V's_barrier": 15, "by_ωB97M-V_it_runs": "from the reactants' complex to saddle 2", "its_parts_by_ωB97M-V_kJ_per_mol": {"energy_in_a_vacuum": 124.9, "the_continuum": 10.4, "zero_point_energy": -5.2, "thermal_enthalpy": -2.3, "minus_T_times_entropy": 5.8}, "the_same_rise_by_the_structures'_B3LYP-D4_kJ_per_mol": 165.7}, "rates": [{"celsius": 25, "barrier_by_ωB97M-V_kJ_per_mol": 133.6, "log10_of_the_rate_per_second_with_1_mol_per_L_of_etchant": {"ωB97M-V": -10.6, "PBE0-D3(BJ)": -11.4, "r²SCAN-D4": -11.4, "LC-ωPBE-D3(BJ)": -13.2, "CCSD(T)": -11.0, "ωB97M-V in C-PCM": -9.6}, "log10_of_the_dilute_rate_constant_from_the_separate_reactants_by_ωB97M-V_L_per_mol_s": -10.0}, {"celsius": 80, "barrier_by_ωB97M-V_kJ_per_mol": 141.5, "log10_of_the_rate_per_second_with_1_mol_per_L_of_etchant": {"ωB97M-V": -8.1, "PBE0-D3(BJ)": -8.2, "r²SCAN-D4": -7.9, "LC-ωPBE-D3(BJ)": -10.8, "CCSD(T)": -8.7, "ωB97M-V in C-PCM": -6.2}}], "net_reaction": {"about": "That bond's reaction with the neutral reagent, between separate molecules in the continuum with no explicit water, each at 1 mol/L but for water, which is pure. Against eight measured equilibria, ωB97M-V's net reactions are 28 kJ/mol (109%) too favourable for the four in which HF replaces a borate's OH, and 6 (47%) off on average for the rest.", "smiles": "C[Si](O)(O)O + O >> C + O[Si](O)(O)O", "free_energy_at_25_C_kJ_per_mol": {"ωB97M-V": -99.2, "PBE0-D3(BJ)": -93.7, "r²SCAN-D4": -103.7, "LC-ωPBE-D3(BJ)": -94.5, "CCSD(T)": -100.1, "ωB97M-V in C-PCM": -107.6}, "energy_without_thermal_terms_by_ωB97M-V_kJ_per_mol": -90.0}, "starts_in_the_search": 7582, "doubts": ["Some of these results are doubtful; see the notes after them."], "series": ["Si–CH₃, with OH or F on the centre, in which what changes is the number of F groups on the centre", "Si–CH₃, with OH or OSiH₃ on the centre, in which what changes is the number of OSiH₃ groups on the centre", "Si–CH₃, with OH or CH₃ on the centre, in which what changes is the number of CH₃ groups on the centre", "Si(OH)₃ bound to an organic group, in which what changes is the group that leaves", "Si(OH)₃ bound to a bridging C, in which what changes is the group that leaves", "Si(OH)₃–CH₃ with each etchant"], "structures_ang": {"the separate cluster": ["C -1.303 -0.130 0.599", "Si 0.368 -0.042 -0.171", "O 1.531 -0.867 0.659", "O 0.465 -0.794 -1.636", "O 0.737 1.563 -0.290", "H -1.301 0.343 1.595", "H -1.620 -1.178 0.714", "H -2.048 0.391 -0.025", "H 1.711 -0.606 1.575", "H -0.128 -0.497 -2.342", "H 1.587 1.818 -0.679"], "the reactants' complex": ["O -0.173 1.471 1.553", "Si -0.857 0.858 0.135", "O 0.341 0.225 -0.715", "O -1.994 -0.269 0.596", "C -1.802 2.207 -0.721", "O 2.728 -0.271 0.293", "O 1.313 -0.666 2.656", "O 0.904 1.115 -3.139", "O -0.564 -2.473 1.586", "O 0.347 -2.394 -1.055", "H -0.787 1.885 2.178", "H 1.831 -0.058 -0.112", "H 3.034 -1.059 -0.179", "H -1.129 3.030 -1.011", "H -2.285 1.825 -1.635", "H -2.589 2.623 -0.070", "H 0.124 -1.926 2.032", "H 1.956 -0.654 1.909", "H 0.761 0.121 2.455", "H 0.662 0.791 -2.220", "H 0.057 1.331 -3.554", "H -0.213 -2.602 0.674", "H -1.617 -1.085 1.002", "H -0.358 -2.634 -1.673", "H 0.308 -1.391 -0.985"], "saddle 1": ["O -0.367 -1.298 -1.988", "Si 0.997 -0.662 -1.258", "O 2.042 -1.953 -1.636", "O 1.059 -0.806 0.410", "C 1.937 0.733 -2.058", "O 0.212 1.810 1.568", "O -1.309 -1.938 1.537", "O -0.533 0.990 -0.727", "O -2.766 0.004 0.199", "O -0.710 0.027 3.521", "H -1.125 -0.710 -1.849", "H 1.747 -2.824 -1.332", "H 0.791 -0.014 0.911", "H 2.859 0.370 -2.537", "H 2.212 1.493 -1.309", "H 1.324 1.234 -2.823", "H 1.053 2.285 1.502", "H -1.915 -1.309 1.075", "H -0.441 -1.748 1.125", "H -0.601 1.651 -1.429", "H -0.090 1.614 0.605", "H -1.934 0.453 -0.173", "H -3.138 0.636 0.832", "H -0.955 -0.725 2.941", "H -0.347 0.688 2.891"], "intermediate 1": ["O -1.366 0.677 0.301", "Si 0.311 0.906 0.546", "O 0.334 1.495 -1.170", "O 1.391 -0.370 0.162", "C 1.055 2.503 1.228", "O 0.073 0.192 2.183", "O -1.975 -1.251 -1.611", "O -0.119 -0.038 -3.294", "O -0.025 -2.767 -0.277", "O -1.055 -2.279 2.334", "H -1.792 0.323 1.095", "H 1.106 2.046 -1.357", "H 1.752 -0.273 -0.732", "H 0.233 3.175 1.532", "H 1.667 2.323 2.126", "H 1.669 3.053 0.496", "H 0.883 0.187 2.711", "H -1.394 -0.931 -2.339", "H -1.854 -0.553 -0.925", "H 0.095 0.539 -2.500", "H 0.660 -0.602 -3.411", "H 0.551 -1.990 -0.094", "H -0.762 -2.369 -0.796", "H -0.655 -1.371 2.335", "H -0.781 -2.625 1.458"], "saddle 2": ["O 0.239 -0.786 2.342", "Si -0.571 -1.237 0.972", "O 0.624 -1.398 -0.179", "O -1.274 -2.626 1.530", "C -1.811 -2.019 -1.368", "O -1.604 0.052 0.724", "O 0.965 2.613 -1.597", "O 2.447 0.560 -0.529", "O -0.546 2.641 0.752", "O 1.695 1.543 1.997", "H 0.780 0.037 2.281", "H 0.010 -1.652 -0.941", "H -1.765 -3.054 0.809", "H -1.292 -2.216 -2.332", "H -2.605 -1.283 -1.622", "H -2.351 -2.964 -1.140", "H -2.081 -0.115 -0.110", "H 0.494 2.287 -2.378", "H 1.542 1.863 -1.314", "H 3.276 0.217 -0.893", "H 1.831 -0.217 -0.455", "H -0.096 2.691 -0.123", "H -0.985 1.760 0.746", "H 2.154 1.252 1.179", "H 0.925 2.054 1.650"], "the products' complex": ["O -3.430 0.549 0.786", "Si -1.917 0.547 0.083", "O -1.036 1.553 1.054", "O -2.128 1.349 -1.351", "C 2.430 0.404 -0.103", "O -1.299 -0.909 -0.085", "O 0.049 -2.058 1.805", "O 0.196 -1.464 -2.141", "O 0.084 1.110 -3.001", "O 0.585 0.349 2.929", "H -4.077 -0.059 0.400", "H -0.453 1.137 1.734", "H -1.354 1.332 -1.963", "H 2.145 -0.632 0.125", "H 3.090 0.420 -0.982", "H 2.954 0.838 0.761", "H -0.376 -1.268 -1.325", "H -0.565 -2.595 2.327", "H -0.515 -1.635 1.071", "H 1.068 -1.694 -1.788", "H 1.524 0.989 -0.313", "H 0.230 0.160 -2.746", "H 0.826 1.589 -2.602", "H 0.460 -0.579 2.597", "H 1.508 0.565 2.725"]}, "notes_on_the_results": {"doubts": ["The structures' own method gives a barrier 32 kJ/mol higher, so ωB97M-V's own saddle may lie elsewhere."]}, "run_times": ["search by a learned potential (OrbMol-v2) plus a model of solvation (25 atoms): 605 s on 32 vCPUs (AMD EPYC).", "convergence of saddles, with the descents to their ends, by B3LYP-D4 in C-PCM water, in PySCF, 2 runs (25 atoms): 633 to 747 s each on 8 vCPUs (AMD EPYC).", "relaxation of the lowest candidates by B3LYP-D4 in C-PCM water, in PySCF, 3 runs (25 atoms): 287 to 412 s each on 8 vCPUs (AMD EPYC, Intel Xeon).", "vibrations by B3LYP-D4 in C-PCM water, in PySCF, 5 runs (25 atoms): 535 to 957 s each on 16 vCPUs (AMD EPYC, Intel Xeon).", "search by a learned potential (OrbMol-v2) plus a model of solvation, 2 runs (11 to 14 atoms): 84 to 384 s each on 16 vCPUs (AMD EPYC).", "relaxation of the lowest candidates by B3LYP-D4 in C-PCM water, in PySCF, 5 runs (3 to 14 atoms): 17 to 130 s each on 4 vCPUs (AMD EPYC).", "vibrations by B3LYP-D4 in C-PCM water, in PySCF, 5 runs (3 to 14 atoms): 7 to 258 s each on 4 vCPUs (AMD EPYC, Intel Xeon).", "search by a learned potential (OrbMol-v2) plus a model of solvation, with no result as it stopped with an error: 64 s on 16 vCPUs (AMD EPYC).", "search by a learned potential (OrbMol-v2) plus a model of solvation, 3 runs (3 to 9 atoms): 10 to 208 s each on 4 vCPUs (AMD EPYC).", "def2-TZVPD single points in PySCF, in four functionals in SMD water, and in ωB97M-V also in C-PCM and a vacuum, 10 runs (3 to 25 atoms): 18 to 682 s each on 4 vCPUs (AMD EPYC, Intel Xeon)."]}